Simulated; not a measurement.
{"formula": "Y16Se16F15", "space_group": "Pm", "property": "orbital make-up of the electronic states", "method": {"name": "r²SCAN, with Löwdin's projections of the states", "program": "our DFT code", "known_error": "In our tests on 61 crystals, our DFT code and VASP agreed within 0.05 eV on a centre and 1 point on a share nine times in ten, but another choice of orbitals often changes a share by 10 to 60% of itself, and typically moves a centre by 0.1 eV, or by 0.3 for an early metal's d and 0.7 for a metal's p."}, "notes": ["Our DFT code projects the states on free atoms' orbitals, made orthogonal by Löwdin's method, and our own script averages over energy, so counts and shares are approximate.", "A shell's centre is the mean energy of the middle 80% of its filled states, over all its element's atoms, and its marks are the means around their 10% and 90% points. Its count includes its share of the bonds, so a formally empty shell has one too.", "What a shell has below the lowest energy that is counted, as in the 2s bands of N, O and F, is left out, so its count can be short.", "Energies are from the valence-band top, and states are counted down to −12 eV. A shell may have gaps between its marks, so its centre is a mean and needn't be a level. Weight in a distant band can pull a mark far out, and the centre too.", "The shares of the highest filled and the lowest empty state are means over any states that are degenerate with them. Those within 0.3 eV can differ, since a flatter band nearby can outweigh that state.", "The rest of the states lies in shells that aren't named, such as most elements' outer s, or in no orbital, as between the atoms. Most metals' empty p shells aren't projected on, so their neighbours' counts and shares take in part of that weight.", "The d shell of Y is wide enough to take in part of the neighbours' states, so its weight in the filled states can be too high.", "These states are calculated without spin–orbit coupling, which would split Se 4p.", "The remaining notes are on the crystal's structure and ground state.", "r²SCAN can choose the wrong magnetic order, or give one to a crystal that really has none."], "caution": "The crystal's structure or ground state is in some doubt; see the notes after the results.", "values": {"filled_shells": {"Y 4d": {"electrons_per_atom": 1.2, "centre_eV": -4.83, "lower_mark_eV": -8.5, "upper_mark_eV": -2.8}, "Se 4p": {"electrons_per_atom": 4.8, "centre_eV": -3.66, "lower_mark_eV": -4.7, "upper_mark_eV": -2.8}, "F 2p": {"electrons_per_atom": 5.6, "centre_eV": -7.92, "lower_mark_eV": -9.1, "upper_mark_eV": -7.1}}, "shares_within_0.3_eV_of_the_valence_band_top_percent": {"Y 4d": 61, "F 2p": 6, "Se 4p": 2, "the rest": 31}, "shares_within_0.3_eV_of_the_conduction_band_bottom_percent": {"Y 4d": 87, "Se 4p": 6, "F 2p": 1, "the rest": 6}, "shares_of_the_highest_filled_state_percent": {"Y 4d": 62, "F 2p": 7, "Se 4p": 2, "the rest": 29}, "shares_of_the_lowest_empty_state_percent": {"Y 4d": 89, "Se 4p": 3, "F 2p": 2, "the rest": 6}, "other_spins_edge_below_the_valence_band_top_eV": 2.12, "other_spins_edge_above_the_conduction_band_bottom_eV": 0.03, "top_and_bottom_have_opposite_spins": false}, "structure": {"cell": {"a": 9.958, "b": 4.097, "c": 25.474, "beta": 97.56}, "sites": [["Y", "1a", 0, 0, 0], ["Y", "1a", 0.0771, 0, 0.2551], ["Y", "1a", 0.1624, 0, 0.5051], ["Y", "1a", 0.2418, 0, 0.7586], ["Y", "1a", 0.4927, 0, 0.0014], ["Y", "1a", 0.579, 0, 0.2467], ["Y", "1a", 0.66, 0, 0.4973], ["Y", "1a", 0.7454, 0, 0.7457], ["Y", "1b", 0.0461, 0.5, 0.6222], ["Y", "1b", 0.1196, 0.5, 0.8788], ["Y", "1b", 0.3771, 0.5, 0.1314], ["Y", "1b", 0.4632, 0.5, 0.38], ["Y", "1b", 0.5436, 0.5, 0.6304], ["Y", "1b", 0.6315, 0.5, 0.8763], ["Y", "1b", 0.8809, 0.5, 0.1189], ["Y", "1b", 0.9605, 0.5, 0.3722], ["Se", "1a", 0.2639, 0, 0.0565], ["Se", "1a", 0.3516, 0, 0.3041], ["Se", "1a", 0.434, 0, 0.5548], ["Se", "1a", 0.5213, 0, 0.8051], ["Se", "1a", 0.7293, 0, 0.9489], ["Se", "1a", 0.8154, 0, 0.1948], ["Se", "1a", 0.8985, 0, 0.4472], ["Se", "1a", 0.9828, 0, 0.6969], ["Se", "1b", 0.1395, 0.5, 0.1801], ["Se", "1b", 0.2244, 0.5, 0.4297], ["Se", "1b", 0.3078, 0.5, 0.6819], ["Se", "1b", 0.3921, 0.5, 0.9291], ["Se", "1b", 0.6024, 0.5, 0.0727], ["Se", "1b", 0.6889, 0.5, 0.3221], ["Se", "1b", 0.7713, 0.5, 0.5729], ["Se", "1b", 0.8591, 0.5, 0.8206], ["F", "1a", 0.0785, 0, 0.5863], ["F", "1a", 0.0801, 0, 0.9224], ["F", "1a", 0.1618, 0, 0.8386], ["F", "1a", 0.4362, 0, 0.1663], ["F", "1a", 0.5207, 0, 0.4157], ["F", "1a", 0.6028, 0, 0.6659], ["F", "1a", 0.9121, 0, 0.0835], ["F", "1a", 0.9933, 0, 0.3362], ["F", "1b", 0.0442, 0.5, 0.2907], ["F", "1b", 0.1294, 0.5, 0.5408], ["F", "1b", 0.212, 0.5, 0.7929], ["F", "1b", 0.5205, 0.5, 0.2111], ["F", "1b", 0.6025, 0.5, 0.4613], ["F", "1b", 0.6858, 0.5, 0.711], ["F", "1b", 0.9618, 0.5, 0.0371]], "relaxed_in": "r²SCAN", "starting_structure": "a calculated one from the Alexandria database"}, "ground_state": {"method": "r²SCAN", "program": "our DFT code", "energy_above_hull_meV_per_atom": 29, "magnetic_order": "ferromagnetic", "kind_of_order_is_decided_in_this_method": false}, "notes_on_the_results": {"notes": ["The remaining notes are on the crystal's structure and ground state.", "The magnetic order is undecided, since no order with opposed spins was tried.", "In r²SCAN, a gap as narrow as this crystal's is often half the real one, or less."]}, "run_times": {"this_property": ["Our DFT code, r²SCAN single point with density of states (47 atoms, 63 k-points, 252-point k-mesh for the density of states, spin-polarised): 20 min on 16 vCPUs (AMD EPYC)."]}}